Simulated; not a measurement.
{"formula": "RbGdBeS3", "space_group": "Cmcm", "property": "effective masses", "method": {"name": "r²SCAN+rVV10 without spin–orbit coupling or phonons, as the bare bands' conductivity masses, averaged over each edge's carriers at 300 K", "program": "The DFT code and BoltzTraP2 26.3.1", "known_error": "We have no test on magnets, whose masses depend strongly on the functional."}, "notes": ["A carrier's mass is the harmonic mean over directions.", "The distance to the next band is the least at one k-point, among the states within 0.1 eV of the edge.", "Spin–orbit coupling on its heavy atoms can change the masses markedly.", "The moments are held in their order, which a real crystal may have lost at 300 K. Another order, even of nearly the same energy, can halve or double a heavy mass.", "The remaining notes are on the crystal's structure and ground state.", "The gap in r²SCAN+rVV10 is typically 20 to 30% too narrow, by our tests.", "r²SCAN+rVV10 can choose the wrong magnetic order, or give one to a crystal that really has none."], "structure": {"cell": {"a": 3.909, "b": 14.403, "c": 10.495}, "sites": [["Rb", "4c", 0, 0.2626, 0.25], ["Gd", "4a", 0, 0, 0], ["Be", "4c", 0, 0.5436, 0.25], ["S", "4c", 0, 0.9512, 0.25], ["S", "8f", 0, 0.3809, 0.5812]], "relaxed_in": "r²SCAN+rVV10", "starting_structure": "a calculated one from the Open Quantum Materials Database"}, "values": {"electron_mass_mₑ": 0.86, "electron_masses_by_direction_mₑ": {"along a": 0.54, "along b": 1.1, "along c": 1.4}, "electron_density_of_states_mass_mₑ": 0.88, "effective_density_of_conduction_states_at_300_K_per_cm3": 2.1e+19, "distance_to_the_next_conduction_band_of_its_spin_eV": 0.19, "hole_mass_mₑ": 1.1, "hole_masses_by_direction_mₑ": {"along a": 0.4, "along b": 6.1, "along c": 13}, "hole_density_of_states_mass_mₑ": 2.5, "effective_density_of_valence_states_at_300_K_per_cm3": 9.7e+19, "distance_to_the_next_valence_band_of_its_spin_eV": 0.0}, "ground_state": {"method": "r²SCAN+rVV10", "program": "dft", "energy_above_hull_meV_per_atom": 58, "magnetic_order": "antiferromagnetic"}, "notes_on_the_results": {"notes": ["The magnetic cell is twice as large as the crystal's primitive cell. That folds the bands, so the next band can be the same one, brought from another wavevector."]}, "run_times": {"this_property": ["r²SCAN+rVV10 single point with band energies, 6 runs (24 atoms, 72 k-points, spin-polarised): from 33 s (bands at 39 k-points) to 3.5 min (bands at 320 k-points) on 16 vCPUs (Intel Xeon), summing to 14 min.", "BoltzTraP2, band interpolation and Boltzmann transport (24 atoms, 30 bands, 705 irreducible k-points): 28 s on 4 vCPUs (AMD EPYC).", "Together these used 3.7 vCPU-hours."]}}